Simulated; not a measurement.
{"material": "amorphous SiO₂/largely crystalline HfO₂ with an oxide layer of 50% Ce and 50% W", "family": "dipole layers between amorphous silica and largely crystalline hafnia", "design": {"dopant": "Ce", "codopant": "W", "share": 50}, "added_cations_1e14_per_cm2": {"Ce": 3.63, "W": 3.63}, "method": "Learned potentials made this structure. NEP89 quenched the two films, and PET-MAD relaxed them, and then, with every mass set to 25 u, melted the middle of the stack at 5000 K, held it at 3200 K for 4.5 ps, cooled it to 1400 K in 9 ps and then to 100 K, and relaxed it. r²SCAN at 500 eV (PAW, Γ point, dipole correction) then relaxed it for up to 12 steps, towards 0.12 eV/Å. Atoms tagged 0 stayed where the potentials put them, and those tagged 2 moved as one body. The undoped stacks' and crystalline oxides' values were calculated beforehand in the DFT code, with the same PAW files. A threshold shift is the vacuum step of a blank, which is the same stack with a layer of HfO₂, less this stack's.", "check_against_measurements": "This method missed its check: for six elements, differences between mean shifts were 0.32 V off, where 0.25 was allowed and predicting no change gives 0.44. That supports a large change's direction, and not its size. The other quantities are unchecked. No measured shift was compared for Ce. No measured shift was compared for W.", "limits": "There is no silicon channel, gate metal or fixed charge, and the layer was put at the interface by hand. The potentials have no explicit long-range electrostatics. PET-MAD's energies favour large dipoles more than r²SCAN's do, so it probably exaggerates differences between layers. The slab's free faces can set its gap. The melt's height is fixed by an assumed volume for each oxide, which the added thickness mostly repeats.", "note": "This is one small glass. Its step scatters from glass to glass by 0.6 to 1.2 V, depending on the layer, so only the mean of many is a prediction. A state's shares are as the DFT code divides it among the atoms, and another division would give other shares.", "zero_of_the_shifts": "The blank only adds HfO₂ to HfO₂, which should shift nothing, yet its vacuum step lies 0.26 ± 0.05 V from that of the stack with no layer, for an unknown cause. So the zero of these shifts is unsure by about that much, and those from the blank were mostly more negative than the measured ones.", "threshold_shift_of_all_cells_V": {"mean": -0.465, "standard_error": 0.059, "cells": 124, "mean_from_the_stack_with_no_layer": -0.196}, "r2SCAN": {"vacuum_step_hafnia_less_silica_eV": -1.571, "slab_gap_eV": 1.4, "highest_filled_state_shares": {"O": 0.95, "Si": 0.0, "Hf": 0.04, "Ce": 0.0, "W": 0.0}, "lowest_empty_state_shares": {"O": 0.04, "Si": 0.0, "Hf": 0.0, "Ce": 0.96, "W": 0.0}, "threshold_shift_V": 0.232, "largest_force_left_eV_per_angstrom": 0.712, "dopants": {"Ce": {"effective_coordination_number": 5.3, "oxygen_bond_angstrom": 2.271, "share_of_its_oxygens_on_Si": 0.33, "share_of_its_oxygens_on_Hf": 0.33}, "W": {"effective_coordination_number": 4.54, "oxygen_bond_angstrom": 1.838, "share_of_its_oxygens_on_Si": 0.05, "share_of_its_oxygens_on_Hf": 0.53}}, "Si_O_Si_bridges": 44, "oxygens_on_one_Si": 8, "O_O_bonds": 0}, "structure_from_the_learned_potentials": {"cell_angstrom": [10.5, 10.5, 31.0], "elements": "O Si O O O O Si O O O Si O O O Si O O Si O Si O Si O O O Si O Si Si O Si Si O O O O Si O O O O O Si O O O O O Si Si Si Si O O O O O O O O Si O O Si Si Si O O Si O Si O Hf O O O Hf Hf Hf O O O Hf Hf O O O Hf Hf O O Hf O O O O Hf O O Hf Hf Hf O O O O O O Hf O Hf O O O O O Hf O Hf Hf O Hf O Hf O O O O O O Hf O Hf O O O O O Hf Hf O O O O O O Ce O O O O W O O O O O O Ce O W W O Ce O O Ce W O O O O", "tags": "1010111101100101101110101000101111011100001000010010101001000001011011002222222111221221121211111221122211222111212121212121212122112212121112111111111111111111111111111111", "positions_angstrom": [[5.544, 1.483, 13.201], [9.276, 6.598, 9.18], [1.409, 10.209, 10.731], [2.996, 5.014, 5.463], [7.556, 2.171, 11.464], [8.2, 8.198, 12.669], [0.028, 4.819, 13.003], [9.555, 0.838, 10.268], [1.563, 6.036, 7.194], [8.736, 6.381, 10.686], [0.284, 0.718, 11.325], [9.256, 2.443, 7.748], [2.486, 1.594, 9.188], [7.787, 10.396, 13.886], [8.118, 1.306, 7.637], [7.4, 10.11, 11.158], [2.466, 9.011, 16.259], [5.619, 5.34, 8.734], [3.83, 0.557, 11.481], [2.827, 0.328, 10.227], [6.165, 5.53, 17.777], [3.418, 9.474, 7.717], [3.116, 3.411, 13.393], [8.483, 7.932, 8.662], [0.05, 3.602, 14.145], [4.455, 5.193, 6.166], [5.246, 6.572, 5.804], [1.819, 4.564, 6.531], [4.605, 0.164, 12.851], [4.248, 5.209, 7.824], [0.624, 3.814, 15.694], [1.02, 3.548, 10.609], [2.412, 4.313, 10.965], [10.337, 4.266, 11.495], [0.328, 7.123, 9.127], [6.748, 6.216, 12.399], [7.246, 9.502, 12.659], [4.108, 5.703, 12.478], [0.644, 3.569, 9.035], [4.739, 2.2, 7.88], [10.146, 8.079, 6.753], [4.772, 8.794, 7.142], [8.28, 6.666, 12.214], [6.522, 4.073, 8.215], [7.016, 1.912, 6.603], [3.622, 9.763, 9.32], [6.17, 6.789, 8.262], [5.606, 9.379, 12.801], [5.922, 2.996, 7.124], [5.887, 7.631, 6.889], [7.957, 0.958, 10.493], [8.675, 8.676, 7.236], [10.189, 0.434, 12.779], [8.685, 10.321, 7.285], [1.102, 2.115, 11.327], [0.257, 4.085, 6.428], [2.465, 3.141, 7.052], [9.344, 5.911, 13.217], [2.119, 8.528, 7.57], [7.323, 1.287, 9.052], [10.026, 3.853, 7.881], [3.101, 0.407, 6.984], [5.366, 3.873, 5.864], [5.558, 5.276, 11.907], [0.922, 7.451, 7.633], [6.756, 2.522, 12.816], [5.907, 3.836, 12.486], [9.201, 5.213, 8.282], [2.812, 4.736, 12.502], [5.445, 5.286, 10.303], [3.167, 1.871, 7.732], [7.318, 8.254, 6.399], [9.7, 2.462, 24.007], [8.345, 9.466, 25.468], [3.095, 5.962, 25.477], [8.345, 5.962, 25.469], [9.713, 5.961, 24.0], [7.044, 4.21, 25.106], [9.713, 9.463, 23.999], [3.599, 0.23, 14.129], [8.747, 0.7, 19.618], [8.268, 8.549, 16.885], [1.798, 7.712, 25.107], [7.05, 7.713, 25.099], [1.35, 4.659, 19.907], [8.287, 0.726, 23.517], [5.895, 2.464, 25.535], [0.099, 6.193, 19.584], [8.183, 8.102, 21.332], [3.037, 4.205, 23.526], [4.185, 2.577, 21.866], [1.79, 0.714, 25.114], [0.077, 2.215, 19.135], [6.51, 7.458, 20.169], [3.331, 8.164, 19.707], [1.505, 5.489, 13.125], [0.301, 0.813, 20.724], [0.643, 2.462, 25.537], [5.566, 4.21, 23.722], [2.166, 9.094, 18.246], [2.844, 4.145, 21.278], [4.461, 5.963, 24.005], [0.317, 4.21, 23.724], [5.905, 5.968, 25.527], [6.825, 9.63, 21.356], [8.806, 6.165, 20.909], [3.049, 7.714, 23.523], [5.565, 0.716, 23.723], [4.449, 2.464, 24.014], [0.445, 5.397, 15.934], [3.263, 0.737, 21.303], [3.423, 6.005, 21.735], [5.906, 9.461, 25.529], [0.754, 7.259, 21.078], [5.576, 7.714, 23.711], [8.926, 8.527, 19.514], [7.044, 0.715, 25.106], [3.794, 1.622, 17.289], [4.46, 9.464, 24.007], [8.775, 2.435, 18.179], [3.086, 2.465, 25.495], [5.294, 9.098, 19.954], [8.288, 4.203, 23.518], [5.693, 2.892, 20.156], [0.654, 5.966, 25.531], [1.762, 2.179, 21.196], [3.094, 9.465, 25.479], [9.634, 1.984, 21.839], [0.317, 0.717, 23.723], [3.036, 0.726, 23.528], [7.283, 5.584, 19.589], [5.765, 4.803, 20.547], [1.792, 4.21, 25.113], [8.337, 2.464, 25.486], [2.158, 3.429, 16.101], [0.328, 7.713, 23.714], [1.182, 0.89, 14.952], [8.3, 7.715, 23.513], [7.912, 0.84, 21.54], [2.525, 7.903, 21.529], [4.208, 9.372, 21.833], [0.653, 9.46, 25.53], [1.651, 9.894, 21.485], [4.842, 0.71, 20.009], [2.037, 8.847, 13.282], [6.691, 9.888, 18.498], [9.284, 1.151, 14.607], [7.83, 2.665, 13.997], [8.543, 0.765, 16.985], [6.714, 2.284, 21.674], [7.815, 3.529, 16.665], [1.588, 9.603, 14.756], [5.297, 4.065, 15.392], [0.965, 7.378, 18.195], [7.643, 6.053, 15.408], [0.082, 9.823, 17.994], [9.456, 9.657, 21.864], [7.836, 3.626, 19.485], [3.798, 2.285, 15.004], [9.05, 5.93, 18.204], [5.356, 0.608, 17.609], [8.77, 9.733, 18.127], [3.676, 3.424, 19.521], [9.715, 6.997, 16.319], [4.307, 9.58, 18.024], [2.126, 0.451, 19.258], [1.995, 2.664, 18.404], [6.693, 4.806, 16.235], [6.346, 2.019, 18.33], [5.792, 0.632, 15.943], [10.46, 8.886, 15.117], [10.273, 2.873, 16.696]]}, "structure_after_r2SCAN": {"cell_angstrom": [10.5, 10.5, 31.0], "elements": "O Si O O O O Si O O O Si O O O Si O O Si O Si O Si O O O Si O Si Si O Si Si O O O O Si O O O O O Si O O O O O Si Si Si Si O O O O O O O O Si O O Si Si Si O O Si O Si O Hf O O O Hf Hf Hf O O O Hf Hf O O O Hf Hf O O Hf O O O O Hf O O Hf Hf Hf O O O O O O Hf O Hf O O O O O Hf O Hf Hf O Hf O Hf O O O O O O Hf O Hf O O O O O Hf Hf O O O O O O Ce O O O O W O O O O O O Ce O W W O Ce O O Ce W O O O O", "tags": "1010111101100101101110101000101111011100001000010010101001000001011011002222222111221221121211111221122211222111212121212121212122112212121112111111111111111111111111111111", "positions_angstrom": [[5.31, 1.771, 13.246], [9.276, 6.598, 9.18], [1.363, 10.303, 10.732], [2.996, 5.014, 5.463], [7.235, 2.352, 11.434], [8.051, 8.418, 12.629], [-0.185, 5.088, 12.905], [9.376, 0.876, 10.721], [1.563, 6.036, 7.194], [8.662, 6.48, 10.668], [0.313, 0.788, 11.481], [9.256, 2.443, 7.748], [2.486, 1.594, 9.188], [7.838, 10.71, 13.717], [8.118, 1.306, 7.637], [7.009, 10.272, 11.167], [2.057, 9.527, 16.194], [5.619, 5.34, 8.734], [3.807, 0.622, 11.453], [2.814, 0.34, 10.209], [5.658, 6.118, 17.688], [3.418, 9.474, 7.717], [2.819, 3.764, 13.354], [8.483, 7.932, 8.662], [-0.158, 3.97, 14.129], [4.455, 5.193, 6.166], [5.246, 6.572, 5.804], [1.819, 4.564, 6.531], [4.432, 0.418, 12.934], [4.248, 5.209, 7.824], [0.239, 4.396, 15.676], [0.914, 3.648, 10.621], [2.255, 4.51, 10.901], [10.187, 4.36, 11.46], [0.328, 7.123, 9.127], [6.509, 6.574, 12.177], [7.059, 9.71, 12.696], [3.931, 5.965, 12.344], [0.644, 3.569, 9.035], [4.739, 2.2, 7.88], [10.146, 8.079, 6.753], [4.772, 8.794, 7.142], [8.078, 6.891, 12.122], [6.522, 4.073, 8.215], [7.016, 1.912, 6.603], [3.622, 9.763, 9.32], [6.17, 6.789, 8.262], [5.453, 9.64, 13.117], [5.922, 2.996, 7.124], [5.887, 7.631, 6.889], [7.767, 1.079, 10.591], [8.675, 8.676, 7.236], [10.633, 0.474, 13.053], [8.685, 10.321, 7.285], [1.036, 2.232, 11.355], [0.257, 4.085, 6.428], [2.465, 3.141, 7.052], [9.071, 6.093, 13.146], [2.119, 8.528, 7.57], [7.323, 1.287, 9.052], [10.026, 3.853, 7.881], [3.101, 0.407, 6.984], [5.366, 3.873, 5.864], [5.401, 5.47, 11.867], [0.922, 7.451, 7.633], [6.563, 2.747, 12.856], [5.84, 4.171, 12.7], [9.201, 5.213, 8.282], [2.597, 5.062, 12.401], [5.357, 5.203, 10.284], [3.167, 1.871, 7.732], [7.318, 8.254, 6.399], [9.114, 3.138, 23.943], [7.759, 10.142, 25.404], [2.508, 6.638, 25.414], [7.758, 6.637, 25.405], [9.126, 6.636, 23.936], [6.457, 4.885, 25.042], [9.126, 10.139, 23.935], [3.199, 0.551, 14.013], [8.21, 1.348, 19.545], [7.895, 9.218, 16.773], [1.212, 8.387, 25.043], [6.464, 8.388, 25.035], [0.823, 5.328, 19.842], [7.7, 1.402, 23.453], [5.309, 3.14, 25.471], [-0.428, 6.857, 19.513], [7.654, 8.752, 21.279], [2.45, 4.88, 23.462], [3.649, 3.244, 21.795], [1.204, 1.39, 25.05], [-0.455, 2.875, 19.103], [5.998, 8.11, 20.083], [2.775, 8.792, 19.658], [1.265, 5.836, 12.946], [-0.241, 1.496, 20.706], [0.056, 3.138, 25.473], [4.979, 4.885, 23.658], [1.672, 9.706, 18.158], [2.308, 4.818, 21.212], [3.874, 6.638, 23.941], [-0.27, 4.885, 23.66], [5.318, 6.643, 25.463], [6.283, 10.266, 21.3], [8.267, 6.823, 20.81], [2.463, 8.39, 23.459], [4.978, 1.392, 23.659], [3.862, 3.139, 23.95], [0.005, 5.977, 15.806], [2.738, 1.408, 21.224], [2.877, 6.68, 21.69], [5.32, 10.136, 25.465], [0.186, 7.945, 21.0], [4.989, 8.389, 23.647], [8.446, 9.156, 19.452], [6.457, 1.391, 25.042], [3.314, 2.203, 17.275], [3.874, 10.14, 23.943], [8.261, 3.089, 18.12], [2.5, 3.141, 25.431], [4.75, 9.711, 19.925], [7.701, 4.879, 23.454], [5.166, 3.554, 20.085], [0.067, 6.641, 25.467], [1.225, 2.849, 21.144], [2.508, 10.141, 25.415], [9.062, 2.649, 21.78], [-0.27, 1.392, 23.66], [2.449, 1.402, 23.464], [6.734, 6.237, 19.51], [5.221, 5.468, 20.462], [1.206, 4.885, 25.05], [7.751, 3.14, 25.422], [1.764, 4.05, 16.126], [-0.259, 8.388, 23.65], [1.055, 1.455, 15.236], [7.714, 8.39, 23.449], [7.348, 1.49, 21.474], [1.951, 8.578, 21.472], [3.656, 10.033, 21.76], [0.066, 10.135, 25.466], [1.11, 10.567, 21.436], [4.344, 1.352, 19.932], [1.831, 8.929, 13.429], [6.215, 10.499, 18.437], [9.177, 1.488, 14.76], [7.73, 2.848, 13.972], [8.092, 1.408, 16.921], [6.172, 2.946, 21.6], [7.388, 4.169, 16.564], [1.31, 10.051, 14.597], [4.831, 4.55, 15.366], [0.434, 8.005, 18.098], [7.112, 6.645, 15.27], [-0.383, 10.5, 17.937], [8.896, 10.327, 21.796], [7.316, 4.292, 19.399], [3.243, 2.642, 15.028], [8.547, 6.6, 18.093], [4.9, 1.2, 17.6], [8.31, 10.368, 18.093], [3.149, 4.056, 19.465], [9.216, 7.561, 16.205], [3.807, 10.201, 18.009], [1.641, 1.098, 19.213], [1.496, 3.25, 18.355], [6.194, 5.389, 16.145], [5.849, 2.661, 18.264], [5.262, 1.174, 15.907], [10.14, 9.465, 15.137], [9.854, 3.473, 16.67]]}, "run_times": ["melt and quench of 2 cells with the learned potential PET-MAD, 64 runs (172 atoms): 3,196 to 5,453 s each on 4 vCPUs (AMD EPYC).", "r²SCAN relaxation, 128 runs (172 atoms): 432 to 8,788 s each on 16 vCPUs (AMD EPYC, Intel Xeon).", "HSE06 single point, 4 runs (172 atoms): 599 to 1,943 s each on 16 vCPUs (AMD EPYC, Intel Xeon)."]}